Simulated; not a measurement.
{"formula": "Sc4RuIn3", "space_group": "P4/mmm", "property": "plasma frequency and Fermi velocity", "method": {"name": "r²SCAN", "program": "The DFT code and BoltzTraP2 26.3.1", "known_error": "In our tests on 28 metals, its plasma frequencies missed the measured ones by 13% in the median and were mostly too high, most of all in the magnets Fe and FeSn, at 1.7 and 2.6 times the measured."}, "notes": ["BoltzTraP2 interpolated the bands from 128 irreducible k-points. The sums over the Fermi surface are at 300 K, without spin–orbit coupling. The plasma frequency is Drude's, unscreened. All electrons are taken to have one mean free path λ, which isn't calculated. Correlations that make electrons heavier are left out.", "These are the figures of the magnetic order that is given, and can change much with that order.", "The remaining notes are on the crystal's structure and ground state.", "r²SCAN can give a metal moments that are too large, or that the real one lacks, and can choose the wrong order."], "structure": {"cell": {"a": 3.297, "c": 15.334}, "sites": [["Sc", "2g", 0, 0, 0.0979], ["Sc", "2g", 0, 0, 0.365], ["Ru", "1c", 0.5, 0.5, 0], ["In", "1d", 0.5, 0.5, 0.5], ["In", "2h", 0.5, 0.5, 0.2329]], "relaxed_in": "r²SCAN", "starting_structure": "a calculated one from the Alexandria database"}, "values": {"plasma_frequency_eV": 3.36, "rms_fermi_velocity_1e5_m_per_s": 4.88, "resistivity_times_mean_free_path_1e-16_ohm_m2": 24.4, "lowest_plasma_frequency_eV": 2.9, "highest_plasma_frequency_eV": 3.56, "resistivity_times_mean_free_path_along_best_axis_1e-16_ohm_m2": 23.3, "resistivity_times_mean_free_path_along_worst_axis_1e-16_ohm_m2": 27.0}, "ground_state": {"method": "r²SCAN", "program": "dft", "energy_above_hull_meV_per_atom": 6, "magnetic_order": "antiferromagnetic"}, "notes_on_the_results": {"notes": ["The plasma frequency is 3.56 eV in the ab plane and 2.90 along c, with a root mean square of 3.36. On their own k-mesh, these sums have 0.38 states per eV and atom at the Fermi level.", "The resistivity times λ is 23.3 × 10⁻¹⁶ Ω m² in the ab plane and 27.0 along c, with a harmonic mean of 24.4."]}, "run_times": {"this_property": ["r²SCAN single point with band energies, 3 runs (8 atoms, 512 k-points, spin-polarised): from 21 s (bands at 128 k-points) to 39 s (bands at 320 k-points) on 16 vCPUs (AMD EPYC), summing to 82 s.", "BoltzTraP2, band interpolation and Boltzmann transport, 2 runs (8 atoms): 7 s (14 bands, 57 irreducible k-points) and 8 s (12 bands, 128 irreducible k-points) on 4 vCPUs (Intel Xeon).", "Together these used 23 vCPU-minutes."]}}